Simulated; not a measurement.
{"material": "amorphous SiO₂/largely crystalline HfO₂ with an oxide layer of 50% Mg and 50% Y", "family": "dipole layers between amorphous silica and largely crystalline hafnia", "design": {"dopant": "Mg", "codopant": "Y", "share": 50}, "added_cations_1e14_per_cm2": {"Mg": 3.63, "Y": 3.63}, "method": "Learned potentials made this structure. NEP89 quenched the two films, and PET-MAD relaxed them, and then, with every mass set to 25 u, melted the middle of the stack at 5000 K, held it at 3200 K for 4.5 ps, cooled it to 1400 K in 9 ps and then to 100 K, and relaxed it. r²SCAN at 500 eV (PAW, Γ point, dipole correction) then relaxed it for up to 12 steps, towards 0.12 eV/Å. Atoms tagged 0 stayed where the potentials put them, and those tagged 2 moved as one body. The undoped stacks' and crystalline oxides' values were calculated beforehand in the DFT code, with the same PAW files. A threshold shift is the vacuum step of a blank, which is the same stack with a layer of HfO₂, less this stack's.", "check_against_measurements": "This method missed its check: for six elements, differences between mean shifts were 0.32 V off, where 0.25 was allowed and predicting no change gives 0.44. That supports a large change's direction, and not its size. The other quantities are unchecked. Measured with Y alone, in other stacks: −0.14 V for 0.1 nm of its oxide, and −0.22 V for 0.7 nm (Zheng et al., IEEE Transactions on Electron Devices, 2022).", "limits": "There is no silicon channel, gate metal or fixed charge, and the layer was put at the interface by hand. The potentials have no explicit long-range electrostatics. PET-MAD's energies favour large dipoles more than r²SCAN's do, so it probably exaggerates differences between layers. The slab's free faces can set its gap. The melt's height is fixed by an assumed volume for each oxide, which the added thickness mostly repeats.", "note": "This is one small glass. Its step scatters from glass to glass by 0.6 to 1.2 V, depending on the layer, so only the mean of many is a prediction. A state's shares are as the DFT code divides it among the atoms, and another division would give other shares.", "zero_of_the_shifts": "The blank only adds HfO₂ to HfO₂, which should shift nothing, yet its vacuum step lies 0.26 ± 0.05 V from that of the stack with no layer, for an unknown cause. So the zero of these shifts is unsure by about that much, and those from the blank were mostly more negative than the measured ones.", "threshold_shift_of_all_cells_V": {"mean": -0.422, "standard_error": 0.072, "cells": 128, "mean_from_the_stack_with_no_layer": -0.158}, "r2SCAN": {"vacuum_step_hafnia_less_silica_eV": -0.522, "slab_gap_eV": 4.571, "highest_filled_state_shares": {"O": 0.95, "Si": 0.0, "Hf": 0.04, "Mg": 0.0, "Y": 0.0}, "lowest_empty_state_shares": {"O": 0.39, "Si": 0.0, "Hf": 0.61, "Mg": 0.0, "Y": 0.0}, "threshold_shift_V": -0.446, "largest_force_left_eV_per_angstrom": 0.296, "dopants": {"Mg": {"effective_coordination_number": 4.41, "oxygen_bond_angstrom": 2.029, "share_of_its_oxygens_on_Si": 0.57, "share_of_its_oxygens_on_Hf": 0.43}, "Y": {"effective_coordination_number": 5.53, "oxygen_bond_angstrom": 2.285, "share_of_its_oxygens_on_Si": 0.38, "share_of_its_oxygens_on_Hf": 0.71}}, "Si_O_Si_bridges": 42, "oxygens_on_one_Si": 12, "O_O_bonds": 0}, "structure_from_the_learned_potentials": {"cell_angstrom": [10.5, 10.5, 29.0], "elements": "O O O Si O O Si O O Si Si Si O O Si Si O Si O Si O Si Si Si O O Si O Si O O O Si Si O O Si O O Si O O Si O O O O O O O O O O Si O Si Si O O Si O O O O O O O O Si O O O O Hf Hf O O O O O O O O Hf Hf O O Hf O O O Hf O O O O Hf Hf O O O O Hf O Hf O O O Hf O Hf Hf O O O O O Hf Hf Hf O O O Hf Hf O O Hf O Hf O O O Hf O Hf O O O O Hf O Hf O O Mg Y O O O Y O O Mg Mg O Mg Y O O Y O", "tags": "011011110011110001000010000011011101011110111101000011001110011110001010212112212221211212111111112222111222212212111221122122111222221121122211111111111111111111", "positions_angstrom": [[9.99, 1.163, 5.612], [6.928, 1.127, 11.208], [6.977, 8.921, 13.683], [6.334, 0.602, 7.402], [10.325, 8.217, 9.544], [9.333, 4.964, 11.639], [9.881, 1.042, 15.291], [2.631, 9.512, 15.224], [8.33, 4.993, 8.105], [7.31, 4.896, 9.369], [0.006, 1.763, 9.506], [4.32, 8.506, 10.193], [8.543, 9.618, 10.81], [0.345, 2.931, 10.568], [10.016, 8.405, 7.993], [2.273, 7.023, 7.222], [2.165, 5.665, 6.324], [8.288, 6.225, 11.7], [5.89, 4.426, 8.688], [10.462, 2.546, 6.401], [2.137, 4.033, 8.393], [7.879, 7.685, 6.179], [4.157, 4.01, 11.909], [8.198, 4.75, 6.488], [9.816, 9.944, 7.492], [5.176, 10.099, 6.85], [4.969, 8.501, 7.072], [7.59, 0.715, 6.383], [6.915, 2.713, 11.61], [7.439, 6.234, 10.296], [8.616, 7.689, 7.616], [3.608, 4.489, 10.445], [0.28, 4.279, 11.435], [9.841, 8.688, 10.998], [2.608, 6.528, 8.747], [7.533, 3.636, 10.391], [9.007, 10.452, 6.167], [0.527, 3.864, 12.987], [3.723, 7.261, 11.12], [7.818, 0.377, 10.116], [2.398, 0.646, 12.189], [3.49, 7.952, 6.627], [3.901, 6.714, 12.657], [0.711, 9.239, 11.738], [8.985, 1.377, 9.728], [5.334, 2.974, 11.683], [8.546, 9.016, 5.415], [7.665, 2.91, 13.004], [6.987, 0.029, 8.767], [0.841, 7.789, 7.271], [8.214, 6.169, 5.645], [1.482, 3.083, 6.04], [4.725, 7.927, 13.424], [5.605, 9.229, 12.853], [6.249, 7.796, 6.334], [5.566, 3.624, 7.289], [2.424, 5.125, 9.574], [9.299, 7.477, 11.893], [1.014, 0.545, 9.828], [2.477, 4.132, 6.808], [10.492, 2.224, 7.984], [3.05, 3.459, 12.906], [5.468, 9.138, 11.226], [3.033, 9.5, 10.123], [4.789, 5.38, 12.559], [5.664, 2.043, 7.602], [4.088, 3.887, 6.661], [4.992, 8.235, 8.661], [1.87, 10.282, 10.994], [6.736, 4.058, 6.241], [1.205, 5.346, 10.645], [9.41, 3.754, 6.058], [3.614, 0.492, 21.571], [9.073, 0.649, 19.408], [2.201, 5.748, 22.056], [8.489, 5.97, 15.497], [10.188, 9.543, 19.17], [8.822, 2.25, 23.536], [8.824, 9.246, 23.537], [0.097, 7.185, 18.296], [1.086, 0.499, 21.771], [6.337, 4.0, 21.771], [0.764, 9.249, 23.583], [6.339, 5.978, 17.927], [10.118, 0.498, 23.163], [0.663, 4.932, 15.601], [2.829, 7.66, 17.519], [2.202, 9.248, 22.056], [0.207, 0.838, 16.695], [8.823, 5.75, 23.538], [5.63, 1.535, 16.195], [8.69, 3.939, 19.285], [2.316, 2.201, 20.015], [7.566, 2.212, 19.888], [7.926, 5.825, 19.804], [2.756, 0.424, 17.615], [3.487, 7.325, 19.355], [6.273, 2.01, 18.098], [8.865, 7.493, 21.579], [3.572, 9.246, 23.529], [8.866, 0.494, 21.58], [0.764, 2.249, 23.584], [6.602, 0.074, 15.083], [5.37, 0.172, 18.906], [10.138, 6.378, 16.468], [6.338, 0.501, 21.771], [3.613, 3.996, 21.573], [1.085, 3.998, 21.768], [4.866, 7.498, 23.158], [7.857, 7.587, 17.844], [7.454, 9.249, 22.064], [2.2, 2.249, 22.056], [9.533, 2.649, 15.401], [6.012, 2.249, 23.584], [4.592, 2.526, 18.941], [0.302, 0.642, 14.026], [10.001, 2.338, 18.88], [4.865, 0.497, 23.156], [10.118, 3.998, 23.162], [0.563, 3.128, 16.884], [2.664, 9.218, 19.843], [1.087, 7.498, 21.77], [6.339, 7.5, 21.773], [3.217, 3.992, 19.358], [4.866, 3.998, 23.157], [6.012, 5.748, 23.585], [5.803, 9.214, 16.272], [6.559, 9.232, 18.201], [2.16, 3.791, 17.773], [7.452, 2.25, 22.063], [3.571, 2.246, 23.526], [3.572, 5.75, 23.528], [0.765, 5.747, 23.582], [10.118, 7.498, 23.162], [5.135, 0.086, 13.643], [9.112, 7.708, 19.453], [3.615, 7.494, 21.571], [5.422, 7.731, 18.866], [7.729, 9.27, 19.941], [8.863, 3.997, 21.58], [7.453, 5.749, 22.065], [6.012, 9.251, 23.584], [3.474, 0.639, 19.421], [9.79, 4.618, 17.776], [8.518, 0.202, 15.208], [2.043, 4.521, 14.258], [3.849, 7.735, 15.632], [7.499, 5.971, 13.045], [4.62, 5.407, 18.783], [0.28, 8.119, 15.648], [3.371, 1.01, 15.641], [7.74, 0.485, 17.871], [7.049, 3.959, 17.982], [1.563, 2.054, 13.228], [0.987, 9.287, 14.109], [5.698, 6.431, 16.118], [7.049, 7.007, 14.64], [8.942, 4.287, 14.02], [2.336, 5.778, 19.978], [2.764, 6.452, 13.798], [1.175, 9.252, 17.424], [1.974, 2.609, 15.253]]}, "structure_after_r2SCAN": {"cell_angstrom": [10.5, 10.5, 29.0], "elements": "O O O Si O O Si O O Si Si Si O O Si Si O Si O Si O Si Si Si O O Si O Si O O O Si Si O O Si O O Si O O Si O O O O O O O O O O Si O Si Si O O Si O O O O O O O O Si O O O O Hf Hf O O O O O O O O Hf Hf O O Hf O O O Hf O O O O Hf Hf O O O O Hf O Hf O O O Hf O Hf Hf O O O O O Hf Hf Hf O O O Hf Hf O O Hf O Hf O O O Hf O Hf O O O O Hf O Hf O O Mg Y O O O Y O O Mg Mg O Mg Y O O Y O", "tags": "011011110011110001000010000011011101011110111101000011001110011110001010212112212221211212111111112222111222212212111221122122111222221121122211111111111111111111", "positions_angstrom": [[9.99, 1.163, 5.612], [6.956, 1.169, 11.188], [7.208, 9.429, 13.303], [6.334, 0.602, 7.402], [10.354, 8.222, 9.535], [9.299, 5.024, 11.629], [9.919, 1.419, 15.323], [2.884, 10.158, 14.996], [8.33, 4.993, 8.105], [7.31, 4.896, 9.369], [-0.012, 1.822, 9.509], [4.347, 8.633, 10.131], [8.588, 9.661, 10.741], [0.309, 2.995, 10.563], [10.016, 8.405, 7.993], [2.273, 7.023, 7.222], [2.165, 5.665, 6.324], [8.272, 6.301, 11.636], [5.89, 4.426, 8.688], [10.462, 2.546, 6.401], [2.137, 4.033, 8.393], [7.879, 7.685, 6.179], [4.245, 4.162, 11.862], [8.198, 4.75, 6.488], [9.816, 9.944, 7.492], [5.176, 10.099, 6.85], [4.969, 8.501, 7.072], [7.59, 0.715, 6.383], [6.938, 2.741, 11.632], [7.434, 6.271, 10.233], [8.616, 7.689, 7.616], [3.62, 4.567, 10.417], [0.256, 4.369, 11.389], [9.872, 8.733, 10.974], [2.608, 6.528, 8.747], [7.574, 3.68, 10.442], [9.007, 10.452, 6.167], [0.6, 4.043, 12.919], [3.822, 7.399, 11.065], [7.831, 0.408, 10.085], [2.298, 0.702, 12.224], [3.49, 7.952, 6.627], [4.132, 6.922, 12.596], [0.725, 9.331, 11.685], [8.965, 1.446, 9.705], [5.375, 3.073, 11.636], [8.546, 9.016, 5.415], [7.583, 2.75, 13.135], [6.987, 0.029, 8.767], [0.841, 7.789, 7.271], [8.214, 6.169, 5.645], [1.482, 3.083, 6.04], [5.042, 8.175, 13.2], [5.769, 9.568, 12.589], [6.249, 7.796, 6.334], [5.566, 3.624, 7.289], [2.413, 5.142, 9.553], [9.312, 7.524, 11.85], [1.023, 0.631, 9.796], [2.477, 4.132, 6.808], [10.492, 2.224, 7.984], [3.173, 3.614, 12.896], [5.54, 9.358, 10.988], [3.043, 9.616, 10.091], [4.923, 5.527, 12.441], [5.664, 2.043, 7.602], [4.088, 3.887, 6.661], [4.992, 8.235, 8.661], [1.871, 10.371, 10.951], [6.736, 4.058, 6.241], [1.169, 5.408, 10.568], [9.41, 3.754, 6.058], [3.959, 1.276, 21.104], [9.469, 1.341, 18.878], [2.547, 6.532, 21.589], [8.722, 6.541, 15.217], [10.568, 10.195, 18.97], [9.167, 3.034, 23.068], [9.169, 10.03, 23.07], [0.369, 7.889, 17.892], [1.432, 1.283, 21.303], [6.683, 4.784, 21.304], [1.11, 10.034, 23.115], [6.717, 6.752, 17.564], [10.463, 1.282, 22.696], [0.65, 5.359, 15.201], [3.134, 8.28, 17.178], [2.548, 10.032, 21.589], [0.148, 1.187, 16.768], [9.168, 6.534, 23.071], [6.008, 2.336, 15.676], [8.978, 4.685, 18.924], [2.675, 3.002, 19.546], [7.899, 2.961, 19.428], [8.199, 6.599, 19.362], [2.936, 1.17, 17.269], [3.912, 8.071, 18.966], [6.612, 2.786, 17.618], [9.211, 8.277, 21.111], [3.918, 10.03, 23.062], [9.211, 1.278, 21.112], [1.109, 3.034, 23.116], [6.852, 0.959, 14.397], [5.692, 0.954, 18.38], [10.409, 7.009, 16.106], [6.684, 1.285, 21.303], [3.958, 4.78, 21.106], [1.43, 4.782, 21.301], [5.211, 8.282, 22.69], [8.197, 8.374, 17.346], [7.799, 10.034, 21.596], [2.546, 3.034, 21.588], [9.58, 3.039, 15.434], [6.357, 3.033, 23.117], [4.875, 3.303, 18.35], [0.356, 1.09, 14.056], [10.376, 3.127, 18.578], [5.21, 1.282, 22.689], [10.463, 4.782, 22.695], [0.818, 3.759, 16.712], [3.038, 9.976, 19.389], [1.432, 8.282, 21.302], [6.684, 8.284, 21.305], [3.549, 4.782, 18.886], [5.211, 4.782, 22.69], [6.358, 6.532, 23.118], [5.925, 10.152, 15.779], [6.902, 10.04, 17.579], [2.431, 4.68, 17.312], [7.798, 3.034, 21.595], [3.916, 3.031, 23.059], [3.918, 6.534, 23.06], [1.111, 6.532, 23.115], [10.463, 8.282, 22.695], [5.192, 0.434, 13.25], [9.394, 8.491, 19.029], [3.96, 8.278, 21.104], [5.787, 8.556, 18.36], [8.038, 10.067, 19.435], [9.208, 4.781, 21.112], [7.798, 6.533, 21.597], [6.357, 10.035, 23.117], [3.834, 1.414, 18.977], [10.12, 5.35, 17.478], [8.606, 0.51, 15.076], [2.198, 4.875, 14.126], [4.219, 8.473, 15.38], [7.473, 6.104, 12.979], [5.012, 6.191, 18.455], [0.611, 8.674, 15.283], [3.736, 1.6, 15.364], [8.054, 1.296, 17.452], [7.383, 4.725, 17.545], [1.612, 2.325, 13.197], [1.281, 9.885, 13.845], [6.021, 7.176, 15.784], [7.321, 7.579, 14.312], [9.073, 4.653, 14.072], [2.686, 6.554, 19.53], [3.02, 6.752, 13.738], [1.507, 9.829, 17.163], [2.074, 3.02, 15.162]]}, "run_times": ["melt and quench of 2 cells with the learned potential PET-MAD, 64 runs (162 atoms): 3,751 to 5,517 s each on 4 vCPUs (AMD EPYC).", "r²SCAN relaxation, 128 runs (162 atoms): 134 to 1,151 s each on 16 vCPUs (AMD EPYC, Intel Xeon).", "HSE06 single point, 4 runs (162 atoms): 426 to 586 s each on 16 vCPUs (AMD EPYC)."]}